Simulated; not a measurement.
{"formula": "Ir2InB", "space_group": "Imm2", "property": "Mössbauer parameters", "of": {"nucleus": "193Ir"}, "method": {"name": "r²SCAN", "program": "dft", "known_error": "These runs use's own PAW data, which differ from the ground state's."}, "notes": ["Spin–orbit coupling is left out, which can move the gradients at and beside Ir and In. In our tests it moved some heavy elements' by next to nothing, and Bi's in Bi₂Se₃ by over half."], "values": {"sites": {"Ir1": {"isomer_shift_mm_per_s": -0.78, "quadrupole_splitting_mm_per_s": -1.57, "Vzz_1e21_V_per_m2": -10.2, "asymmetry": 0.13, "Vzz_axis": "along b"}, "Ir2": {"isomer_shift_mm_per_s": -0.57, "quadrupole_splitting_mm_per_s": -0.89, "Vzz_1e21_V_per_m2": -5.44, "asymmetry": 0.59, "Vzz_axis": "along b"}}, "mean_isomer_shift_mm_per_s": -0.68}, "structure": {"cell": {"a": 2.873, "b": 2.931, "c": 13.469}, "sites": [["Ir", "2a", 0, 0, 0], ["Ir", "2b", 0, 0.5, 0.32], ["In", "2a", 0, 0, 0.6415], ["B", "2b", 0, 0.5, 0.8828]], "relaxed_in": "r²SCAN", "starting_structure": "a calculated one from the Alexandria database"}, "ground_state": {"method": "r²SCAN", "program": "dft", "energy_above_hull_meV_per_atom": 83, "magnetic_order": "none"}, "notes_on_the_results": {"notes": ["The parameters are for atoms at rest. Velocities are for the γ ray of 73 keV. The splitting has the sign of eQVzz, for the ground level's tabulated quadrupole moment Q of +751 mb (Stone, IAEA, INDC(NDS)-0833, 2021). A site's number counts its element's sites in the structure's order.", "By Löwdin's projections in the DFT code, Ir1's d orbitals hold 8.01 electrons, and dxy + dx²−y² − (dxz + dyz)/2 − dz² is +0.05, with z along the axis of Vzz; Ir2's d orbitals hold 7.87 electrons, and dxy + dx²−y² − (dxz + dyz)/2 − dz² is +0.05, with z along the axis of Vzz. These counts move charge from anions to cations, so they compare only between sites with like neighbours, and to about 0.03 electron. A positive imbalance makes Vzz more positive, but uneven p orbitals, which aren't counted, often outweigh it.", "The isomer shift is against Ir metal, from the density at the nucleus by a straight line that is fitted to the measured shifts of 7 sites. So few sites make the known error itself unsure, and five of them are complex ions, which we calculated in salts of our own choice."]}, "run_times": {"this_property": ["r²SCAN single point with electric field gradients (4 atoms, 18,225 k-points): 4.0 min on 4 vCPUs (Intel Xeon).", "r²SCAN single point with electric field gradients on a coarser k-mesh as a check (4 atoms, 7,560 k-points): 2.5 min on 4 vCPUs (Intel Xeon).", "r²SCAN single point (4 atoms, 3,888 k-points): 95 s on 4 vCPUs (Intel Xeon).", "Together these used 32 vCPU-minutes."]}}